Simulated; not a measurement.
{"formula": "Mg2Si2As3P", "space_group": "C2", "property": "Bader charges", "method": {"name": "r²SCAN, with Bader's analysis of the density", "program": "our DFT code", "known_error": "In our tests on over 100 crystals, our DFT code's and VASP's mean charges of an element differed by 0.01 e in the median, and by about 0.3 e at most, in perchlorates, where our DFT code's match a calculation with all the electrons."}, "notes": ["A Bader charge is not an oxidation state: in a salt it's usually smaller, and in an alloy it also counts how the atoms share the space.", "Our own script averages the atoms' charges, and gives any maximum of the density on a bond between two like atoms of a non-metal or metalloid to those atoms.", "The remaining notes are on the crystal's structure and ground state.", "The gap in r²SCAN is typically 20 to 30% too narrow, by our tests."], "structure": {"cell": {"a": 12.021, "b": 5.885, "c": 5.848, "beta": 118.53}, "sites": [["Mg", "4c", 0.1212, 0, 0.8647], ["Si", "4c", 0.123, 0.4879, 0.3785], ["As", "2a", 0, 0.7033, 0], ["As", "4c", 0.2501, 0.741, 0.715], ["P", "2b", 0, 0.2852, 0.5]], "relaxed_in": "r²SCAN", "starting_structure": "a calculated one from the Open Quantum Materials Database"}, "values": {"mean_charges_e": {"Mg": 1.6, "Si": 1.59, "As": -1.51, "P": -1.86}, "mean_basin_volumes_Å3": {"Mg": 7.1, "Si": 12.1, "As": 36.1, "P": 35.0}}, "ground_state": {"method": "r²SCAN", "program": "our DFT code", "energy_above_hull_meV_per_atom": 2, "magnetic_order": "none"}, "run_times": {"this_property": ["Our DFT code, r²SCAN single point with Bader charges (8 atoms, 216 k-points): 26 s on 4 vCPUs (Intel Xeon)."]}}